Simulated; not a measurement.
{"formula": "Ca3Cu4Sn7", "space_group": "C2/m", "property": "relaxed structure and formation energy", "method": {"name": "r²SCAN", "program": "dft", "known_error": "On alloys and other crystals with few anions or none in our tests, it missed measured formation enthalpies by 0.05 eV per atom and volumes by 1.5% on average. Its competing phases and elements may have used any of our builds. Put on one zero, their energies agreed within 0.13 meV per atom in nine of ten, but about one magnetic run in fifty ended in another state."}, "notes": ["A learned potential took the relaxation's first steps, and DFT finished it. No distortion of lower symmetry was looked for, except any that an order of spins or orbitals brings, so the crystal may be unstable against one.", "The values with spin–orbit coupling rest on a further run, with no atom moved. All the others leave it out.", "The hull is built from a list of measured and predicted phases of these elements, in the same method. Most of those were relaxed by a learned potential and then loosely by DFT, which in a few left the potential's cell as it was.", "In our tests the cohesive energies of 22 transition metals missed by 0.4 eV per atom on average, and a compound carries its elements' errors in proportion.", "The states at the Fermi level are averaged over about 0.1 eV.", "A label such as Ca1 counts that element's sites, in the structure's order.", "The formation energy is relative to fcc Ca, fcc Cu and grey Sn.", "Our list of phases has no other structure of this formula, so none was compared.", "r²SCAN puts grey tin, the reference for Sn, about 0.1 eV per atom too far below white tin, the metal (against the real difference in Mehl et al., arXiv:2010.07168). So a metal's formation energy can be about 0.1 eV too high for each Sn atom, as our fit to measured intermetallics also finds, with a wide scatter. That changes its energy above the hull only where elemental Sn is a competing phase."], "values": {"formation_energy_eV_per_atom": -0.302, "energy_above_hull_meV_per_atom": 57, "cohesive_energy_eV_per_atom": 3.49, "band_gap_eV": 0.0, "states_at_fermi_level_per_eV_per_atom": 0.28, "unenhanced_sommerfeld_coefficient_mJ_per_K2_per_mol_of_atoms": 0.67, "density_g_per_cm3": 6.39, "volume_Å3_per_atom": 22.36, "magnetic_order": "none", "formation_energy_with_spin_orbit_eV_per_atom": -0.301, "band_gap_with_spin_orbit_eV": 0.0, "states_at_fermi_level_with_spin_orbit_per_eV_per_atom": 0.29, "dimensions_of_bonding": 3, "is_polar": false, "nearest_neighbours_Å": {"Cu–Sn": 2.61, "Ca–Cu": 3.18, "Ca–Sn": 3.2}, "neighbours": {"Ca1": "6 Cu (2 at 3.18 and 4 at 3.35 Å) and 10 Sn (4 at 3.44, 4 at 3.63 and 2 at 3.75 Å)", "Ca2": "10 Sn at 3.20 to 3.76 Å and 4 Cu (2 at 3.23 and 2 at 3.41 Å)", "Cu1": "6 Sn (5 at 2.69 to 2.76 and 1 at 3.12 Å) and 3 Ca (1 at 3.18 and 2 at 3.23 Å)", "Cu2": "5 Sn at 2.61 to 2.81 Å and 4 Ca (2 at 3.35 and 2 at 3.41 Å)", "Sn1": "2 Cu at 3.12 Å, 6 Sn (4 at 3.28 and 2 at 3.31 Å) and 4 Ca at 3.33 Å [cuboctahedron]", "Sn2 and Sn4": "3 Cu at 2.62 to 2.81 Å, 5 Sn at 2.93 to 3.36 Å and 4 Ca at 3.26 to 3.76 Å", "Sn3": "4 Cu (1 at 2.61, 1 at 2.69 and 2 at 2.72 Å), 1 Sn at 2.93 Å and 5 Ca (2 at 3.20, 2 at 3.63 and 1 at 3.71 Å) [2 more Sn at 3.59 Å]"}, "lowest_mixture_of_other_formulas": [{"formula": "CaCu2Sn2", "space_group": "C2/m", "share_of_atoms": 0.714, "formation_energy_eV_per_atom": -0.338, "structure_is_from": "the Materials Project"}, {"formula": "CaSn2", "space_group": "R-3m", "share_of_atoms": 0.214, "formation_energy_eV_per_atom": -0.548, "structure_is_by_analogy": true}, {"formula": "Sn", "share_of_atoms": 0.071}], "energy_above_that_mixture_meV_per_atom": 57}, "structure": {"cell": {"a": 16.869, "b": 4.345, "c": 10.231, "beta": 123.4}, "sites": [["Ca", "2a", 0, 0, 0], ["Ca", "4i", 0.3214, 0, 0.3157], ["Cu", "4i", 0.1306, 0, 0.8653], ["Cu", "4i", 0.3473, 0, 0.7263], ["Sn", "2c", 0, 0, 0.5], ["Sn", "4i", 0.1722, 0, 0.4354], ["Sn", "4i", 0.3114, 0, 0.9443], ["Sn", "4i", 0.4906, 0, 0.2521]], "relaxed_in": "r²SCAN", "before_relaxation": {"source": "a calculated one from the Alexandria database", "space_group": "C2/m", "cell": {"a": 17.004, "b": 4.407, "c": 10.316, "beta": 123.69}, "sites": [["Ca", "2a", 0, 0, 0], ["Ca", "4i", 0.3206, 0, 0.3145], ["Cu", "4i", 0.1284, 0, 0.8618], ["Cu", "4i", 0.3446, 0, 0.7276], ["Sn", "2c", 0, 0, 0.5], ["Sn", "4i", 0.1703, 0, 0.4326], ["Sn", "4i", 0.3113, 0, 0.9475], ["Sn", "4i", 0.4937, 0, 0.2565]]}}, "notes_on_the_results": {"notes": ["The relaxed crystal is itself among the listed phases, one from Alexandria.", "No moments survive from a start with parallel spins.", "Its electrons could fill whole bands, but these overlap the next by at least 1.58 eV."]}, "run_times": {"relaxation_and_ground_state": ["The learned potential PET-MAD, first guess at the structure, which DFT may not use (14 atoms): 11 s on 4 vCPUs (Intel Xeon).", "r²SCAN single point, 2 runs (14 atoms): 21 s (36 k-points, spin-polarised) and 57 s (120 k-points, light settings) on 4 vCPUs.", "r²SCAN single point, 2 runs (14 atoms): 18 s (288 k-points) and 20 s (120 k-points, spin-polarised, light settings) on 16 vCPUs.", "r²SCAN relaxation, 2 runs (14 atoms): 25 s (135 k-points, 6 steps) and 30 s (288 k-points, 5 steps) on 16 vCPUs.", "r²SCAN single point with band energies (14 atoms, 144 k-points, bands at 218 k-points): 42 s on 16 vCPUs (AMD EPYC).", "r²SCAN single point with density of states (14 atoms, 81 k-points, 648-point k-mesh for the density of states): 23 s on 16 vCPUs (AMD EPYC).", "r²SCAN+SOC single point with density of states (14 atoms, 81 k-points, 648-point k-mesh for the density of states): 68 s on 16 vCPUs (AMD EPYC).", "Together these used 66 vCPU-minutes."]}}